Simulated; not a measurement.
{"formula": "C10H10N4O6Zn", "space_group": "P2_1/c", "property": "effective masses", "method": {"name": "r²SCAN+rVV10 without spin–orbit coupling or phonons, as the bare bands' conductivity masses, averaged over each edge's carriers at 300 K", "program": "The DFT code and BoltzTraP2 26.3.1"}, "notes": ["A carrier's mass is the harmonic mean over directions.", "The distance to the next band is the least at one k-point, among the states within 0.1 eV of the edge.", "A density-of-states mass gives the effective density of states at 300 K, and can lie under the conductivity mass where a band isn't parabolic.", "Values are capped at 50 mₑ. A heavier mass is only rough, and the interpolation's noise can make it far too light.", "Coordinates of k are in the reciprocal axes of the conventional cell.", "The remaining notes are on the crystal's structure and ground state.", "In a crystal of molecules, the gap in r²SCAN+rVV10 was typically 35 to 45% narrower than by G₀W₀ in our tests."], "caution": "Some of these results are doubtful; see the notes after them.", "values": {"electron_mass_mₑ": 2.8, "electron_masses_by_direction_mₑ": {"at 18° from c": 1.8, "at 18° from the normal to the bc plane": 3.2, "along b": 4.9}, "electron_density_of_states_mass_mₑ": 4.2, "effective_density_of_conduction_states_at_300_K_per_cm3": 2.2e+20, "conduction_bottom_at": "Γ", "distance_to_the_next_conduction_band_eV": 0.0, "hole_mass_mₑ": 26, "hole_masses_by_direction_mₑ": {"at 3° from a": 14, "along b": 35, "at 3° from the normal to the ab plane": "over 50"}, "hole_density_of_states_mass_mₑ": 18, "effective_density_of_valence_states_at_300_K_per_cm3": 1.9e+21, "valence_top_at": "zone-boundary point k = (0.5, 0, 0)", "distance_to_the_next_valence_band_eV": 0.0}, "structure": {"cell": {"a": 5.167, "b": 11.639, "c": 9.521, "beta": 103.78}, "sites": [["Zn", "2a", 0, 0, 0], ["C", "4e", 0.0032, 0.2332, 0.0974], ["C", "4e", 0.0562, 0.1498, 0.6157], ["C", "4e", 0.1857, 0.6704, 0.3288], ["C", "4e", 0.2259, 0.103, 0.5394], ["C", "4e", 0.3306, 0.1751, 0.4503], ["O", "4e", 0.2141, 0.5632, 0.3548], ["O", "4e", 0.2982, 0.7265, 0.25], ["O", "4e", 0.3294, 0.5391, 0.6829], ["N", "4e", 0.1164, 0.1694, 0.0125], ["N", "4e", 0.279, 0.2129, 0.9383], ["H", "4e", 0.0335, 0.5989, 0.8135], ["H", "4e", 0.2774, 0.0127, 0.5484], ["H", "4e", 0.3544, 0.6217, 0.6984], ["H", "4e", 0.4608, 0.1454, 0.3837], ["H", "4e", 0.4987, 0.508, 0.669]], "relaxed_in": "r²SCAN+rVV10", "starting_structure": "a measured one from the Crystallography Open Database"}, "ground_state": {"method": "r²SCAN+rVV10", "program": "dft", "energy_above_hull_meV_per_atom": 236, "magnetic_order": "none"}, "notes_on_the_results": {"notes": ["Holes, whose edge lies at the zone-boundary point k = (0.5, 0, 0): 14.1 mₑ at 3° from a, 35.0 along b and 66 at 3° from the normal to the ab plane, with a harmonic mean of 26.2. Their density-of-states mass, with all bands and valleys, is 17.7 mₑ. At the edge's own wavevector, the next band lies 0.03 eV lower. Among the states within 0.1 eV of the edge, that vertical distance falls to zero.", "HSE06 puts the conduction bottom near k = (0.5, 0.33, 0), so the electrons' masses may differ from these.", "HSE06 puts the valence top near k = (0.5, 0.33, 0), so the holes' masses may differ from these.", "The remaining notes are on the crystal's structure and ground state.", "Its volume ends 5% smaller than in the measured structure from which it began. The calculation leaves out thermal and zero-point expansion."], "on_the_method": {"known_error": "We have no test on crystals of molecules or on bands as narrow as its holes', whose masses depend strongly on the functional, and whose real carriers often hop as small polarons."}}, "run_times": {"this_property": ["r²SCAN+rVV10 single point with band energies, 5 runs (62 atoms, 16 k-points): from 10 s (bands at 38 k-points) to 96 s (bands at 320 k-points) on 16 vCPUs, summing to 3.6 min.", "BoltzTraP2, band interpolation and Boltzmann transport (62 atoms, 8 bands, 457 irreducible k-points): 5 s on 4 vCPUs (Intel Xeon).", "Together these used 58 vCPU-minutes."]}}